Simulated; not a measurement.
{"formula": "Bi3GaO6", "space_group": "Cmc2_1", "property": "phonon spectrum", "method": {"name": "harmonic phonons by finite displacements in r²SCAN", "program": "Our DFT code for the forces and phonopy 4.13 for the interpolation, with our own scripts for the force constants and sums", "known_error": "In our tests of r²SCAN, 11 of 136 crystals with a measured structure had an imaginary mode, and in 7 crystals whose lowest mode was at 20i to 73i cm⁻¹, VASP's lay within 9 cm⁻¹ of it."}, "notes": ["The force constants are from frozen waves at 6 distinct wavevectors, on a superlattice that is at least 10 Å across.", "The LO–TO splitting is from Born charges and ε∞ found by perturbation theory in our DFT code with r²SCAN.", "The optical frequencies at Γ are without the shift of the longitudinal modes.", "The zone's boundary is listed only where a wave doubles the cell.", "The dispersion's lines are in the reciprocal axes of the conventional cell, and run from Γ up to the wave that doubles the primitive cell. A point with * is interpolated, which is least sure for the lowest branches, and can make a real mode imaginary. At ζ = 0 the longitudinal modes have their shift for that direction.", "A negative frequency is an imaginary one.", "Wavevectors q are in the reciprocal axes of the conventional cell. After ≡ comes the shortest equivalent one.", "The vibrations are calculated without spin–orbit coupling, which can shift them with such heavy atoms.", "The remaining notes are on the crystal's structure and ground state.", "With spin–orbit coupling a gap in r²SCAN is usually too narrow, so it needn't be nearer the real one than the gap without."], "caution": "Some of these results are doubtful; see the notes after them.", "values": {"has_imaginary_modes": true, "most_imaginary_frequency_cm-1": -93, "most_imaginary_at": "Γ", "highest_frequency_cm-1": 680, "optical_frequencies_at_gamma_cm-1": [-93, 21, 57, 66, 70, 70, 81, 81, 87, 87, 89, 92, 99, 102, 110, 121, 142, 142, 152, 152, 162, 174, 184, 190, 192, 207, 216, 219, 225, 235, 237, 250, 255, 265, 272, 273, 278, 310, 330, 348, 365, 385, 386, 415, 466, 492, 501, 514, 521, 556, 562, 562, 562, 621, 629, 631, 634], "highest_longitudinal_frequency_at_gamma_cm-1": 680, "frequencies_at_zone_boundary_cm-1": {"q = (1, 0, 1/2)": [-21, -21, 54, 54, 56, 56, 67, 67, 71, 71, 100, 100, 104, 104, 105, 105, 116, 116, 126, 126, 148, 148, 163, 163, 184, 184, 189, 189, 218, 218, 221, 221, 245, 245, 281, 281, 285, 285, 299, 299, 306, 306, 339, 339, 413, 413, 441, 441, 503, 503, 509, 509, 553, 553, 572, 572, 625, 625, 649, 649], "q = (1/2, 1/2, 0)": [24, 27, 47, 49, 52, 54, 55, 61, 69, 71, 80, 83, 89, 90, 98, 103, 108, 122, 130, 134, 146, 152, 171, 177, 179, 184, 198, 202, 211, 219, 222, 226, 231, 244, 252, 272, 273, 277, 285, 297, 312, 347, 371, 372, 372, 392, 442, 471, 494, 513, 518, 521, 555, 561, 566, 606, 620, 631, 633, 634], "q = (1/2, 1/2, 1/2)": [29, 29, 55, 55, 61, 61, 70, 70, 73, 73, 84, 84, 91, 91, 105, 105, 115, 115, 130, 130, 136, 136, 160, 160, 177, 177, 202, 202, 207, 207, 223, 223, 241, 241, 271, 271, 289, 289, 302, 302, 310, 310, 350, 350, 413, 413, 438, 438, 500, 500, 515, 515, 554, 554, 571, 571, 624, 624, 650, 650], "q = (1, 0, 0) ≡ (0, 1, 0)": [30, 40, 50, 52, 59, 59, 60, 66, 67, 80, 82, 85, 85, 88, 106, 119, 124, 129, 134, 139, 144, 144, 151, 165, 178, 179, 193, 196, 204, 218, 225, 237, 242, 256, 258, 261, 276, 295, 297, 311, 321, 334, 360, 364, 378, 416, 427, 474, 488, 511, 512, 527, 556, 565, 570, 586, 620, 631, 632, 637], "q = (0, 0, 1/2)": [43, 43, 54, 54, 55, 55, 69, 69, 70, 70, 87, 87, 89, 89, 99, 99, 116, 116, 130, 130, 142, 142, 150, 150, 177, 177, 190, 190, 205, 205, 221, 221, 225, 225, 276, 276, 289, 289, 304, 304, 311, 311, 366, 366, 407, 407, 445, 445, 501, 501, 510, 510, 554, 554, 564, 564, 626, 626, 657, 657]}, "dispersion_cm-1": {"(ζ, 0, 0)": {"ζ = 0": [-75, 0, 0, 0, 21, 57, 66, 70, 73, 81, 83, 87, 87, 89, 99, 102, 110, 121, 130, 142, 142, 152, 162, 171, 174, 190, 192, 206, 207, 216, 219, 225, 235, 237, 250, 255, 265, 273, 278, 310, 330, 348, 359, 365, 385, 386, 466, 468, 501, 501, 514, 521, 556, 562, 562, 621, 629, 630, 631, 634], "ζ = 1/2*": [22, 25, 40, 52, 53, 57, 59, 63, 71, 79, 81, 82, 85, 95, 97, 107, 116, 122, 127, 133, 149, 157, 171, 174, 178, 188, 197, 200, 210, 219, 219, 227, 240, 244, 258, 263, 271, 273, 295, 300, 315, 340, 355, 370, 373, 399, 449, 464, 495, 513, 516, 524, 552, 562, 567, 609, 624, 629, 632, 633], "ζ = 1": [30, 40, 50, 52, 59, 59, 60, 66, 67, 80, 82, 85, 85, 88, 106, 119, 124, 129, 134, 139, 144, 144, 151, 165, 178, 179, 193, 196, 204, 218, 225, 237, 242, 256, 258, 261, 276, 295, 297, 311, 321, 334, 360, 364, 378, 416, 427, 474, 488, 511, 512, 527, 556, 565, 570, 586, 620, 631, 632, 637]}, "(0, ζ, 0)": {"ζ = 0": [-93, 0, 0, 0, 21, 57, 66, 70, 70, 81, 81, 87, 87, 91, 92, 102, 110, 121, 134, 142, 142, 152, 152, 162, 174, 184, 192, 194, 207, 216, 225, 228, 235, 241, 250, 255, 272, 272, 273, 310, 331, 348, 365, 366, 385, 415, 427, 481, 492, 501, 514, 545, 556, 561, 562, 579, 621, 631, 631, 637], "ζ = 1/2*": [-32, 26, 27, 35, 40, 60, 62, 65, 67, 80, 81, 87, 87, 92, 95, 105, 120, 125, 137, 139, 142, 148, 148, 168, 175, 180, 189, 204, 212, 214, 218, 231, 236, 246, 257, 258, 268, 280, 288, 308, 320, 354, 356, 365, 382, 417, 427, 477, 492, 507, 511, 534, 558, 562, 568, 584, 619, 629, 635, 637], "ζ = 1": [30, 40, 50, 52, 59, 59, 60, 66, 67, 80, 82, 85, 85, 88, 106, 119, 124, 129, 134, 139, 144, 144, 151, 165, 178, 179, 193, 196, 204, 218, 225, 237, 242, 256, 258, 261, 276, 295, 297, 311, 321, 334, 360, 364, 378, 416, 427, 474, 488, 511, 512, 527, 556, 565, 570, 586, 620, 631, 632, 637]}, "(0, 0, ζ)": {"ζ = 0": [-93, 0, 0, 0, 21, 59, 66, 70, 70, 81, 82, 87, 88, 89, 92, 99, 102, 110, 121, 142, 142, 152, 152, 162, 184, 190, 192, 201, 207, 216, 219, 235, 237, 244, 255, 262, 265, 272, 274, 278, 331, 348, 361, 365, 386, 415, 448, 466, 492, 501, 514, 521, 561, 562, 562, 572, 622, 629, 634, 680], "ζ = 1/4*": [-38, 30, 35, 39, 51, 64, 65, 68, 75, 79, 79, 84, 86, 91, 96, 97, 104, 114, 120, 129, 146, 147, 150, 157, 184, 187, 194, 198, 199, 205, 222, 229, 231, 234, 269, 270, 273, 280, 289, 295, 315, 323, 361, 381, 389, 415, 445, 456, 492, 504, 511, 516, 558, 558, 564, 568, 623, 627, 642, 673], "ζ = 1/2": [43, 43, 54, 54, 55, 55, 69, 69, 70, 70, 87, 87, 89, 89, 99, 99, 116, 116, 130, 130, 142, 142, 150, 150, 177, 177, 190, 190, 205, 205, 221, 221, 225, 225, 276, 276, 289, 289, 304, 304, 311, 311, 366, 366, 407, 407, 445, 445, 501, 501, 510, 510, 554, 554, 564, 564, 626, 626, 657, 657]}}, "density_of_states": {"bin_width_cm-1": 40, "percent_of_modes": [3, 13, 12, 9, 8, 10, 6, 7, 3, 3, 3, 2, 6, 3, 4, 4, 2], "percent_imaginary": 0.6}, "mean_frequency_cm-1": null, "zero_point_energy_meV_per_atom": null, "vibrational_entropy_J_per_K_mol_atoms": null, "isochoric_heat_capacity_J_per_K_mol_atoms": null}, "structure": {"cell": {"a": 9.516, "b": 11.87, "c": 5.447}, "sites": [["Bi", "4a", 0, 0.1005, 0], ["Bi", "8b", 0.1917, 0.3828, -0.0135], ["Ga", "4a", 0, 0.3047, 0.5409], ["O", "4a", 0, 0.276, 0.2131], ["O", "4a", 0, 0.4395, 0.7151], ["O", "8b", 0.1494, 0.0334, 0.2598], ["O", "8b", 0.1634, 0.2492, 0.6943]], "relaxed_in": "r²SCAN", "starting_structure": "a calculated one from the Alexandria database"}, "ground_state": {"method": "r²SCAN", "program": "our DFT code", "energy_above_hull_meV_per_atom": 58, "magnetic_order": "none"}, "notes_on_the_results": {"notes": ["There are imaginary modes at 2 of the 6 wavevectors that were calculated. The lowest calculated mode is 93i cm⁻¹ at Γ. It has 71% of its kinetic energy on O and 23% on Bi. O moves furthest. So the crystal would distort at 0 K, unless zero-point motion prevents it. Heat can make such a structure stable, which harmonic phonons can't show.", "The sums over the modes don't count as values, since they need every mode to be real. With every imaginary mode, which is 0.6% of all, taken as a real one of the same size, the sums over the zone give a mean frequency of 265 cm⁻¹, a zero-point energy of 49.3 meV per atom, and at 298 K an entropy of 28.6 and a heat capacity of 21.0 J/(K·mol of atoms). The lowest gap in the spectrum runs from 420 to 427 cm⁻¹.", "The remaining notes are on the crystal's structure and ground state.", "Without spin–orbit coupling, a wide gap in r²SCAN of an oxide of Bi is typically within about 10% of the measured edge of absorption."]}, "run_times": {"this_property": ["Our DFT code, r²SCAN single point (20 atoms, 64 k-points): 32 s on 4 vCPUs (AMD EPYC).", "Our DFT code, r²SCAN single point, 145 runs: from 11 s (20 atoms, 64 k-points) to 76 s (40 atoms, 32 k-points) on 16 vCPUs (AMD EPYC), summing to 96 min.", "Our DFT code, r²SCAN DFPT permittivity and Born charges with their ground state (20 atoms, 32 k-points, further k-points of its own for the field's response): 92 s on 4 vCPUs (Intel Xeon 6975P-C).", "phonopy, phonon spectrum and thermal properties from given force constants (20 atoms): 4 s on 4 vCPUs (AMD EPYC).", "phonopy, phonon density of states from given force constants (20 atoms): 2 s on 4 vCPUs (AMD EPYC).", "phonopy, phonon dispersion from given force constants (20 atoms): 1 s on 4 vCPUs (AMD EPYC).", "Together these used 26 vCPU-hours."]}}